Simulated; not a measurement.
{"formula": "Zr6Pd5Au", "space_group": "C2/m", "property": "Mössbauer parameters", "of": {"nucleus": "197Au"}, "method": {"name": "r²SCAN", "program": "dft", "known_error": "Those of linear gold(I) were 11 to 38% too small, and those of square-planar gold(III) up to 1.9 mm/s off, most of all where the measured one is near zero."}, "notes": ["Spin–orbit coupling is left out, which can move the gradients at and beside Au. In our tests it moved some heavy elements' by next to nothing, and Bi's in Bi₂Se₃ by over half.", "The line was fitted to shifts from −1.47 to +2.45 mm/s, so one outside that range may be further off."], "values": {"sites": {"Au": {"isomer_shift_mm_per_s": null, "quadrupole_splitting_mm_per_s": -1.24, "Vzz_1e21_V_per_m2": -11.5, "asymmetry": 0.27, "Vzz_axis": "at 56° to its shortest bond (to Zr)"}}}, "structure": {"cell": {"a": 14.984, "b": 5.954, "c": 5.147, "beta": 105.01}, "sites": [["Zr", "4g", 0, 0.2484, 0], ["Zr", "8j", 0.1704, 0.2487, 0.723], ["Pd", "2c", 0, 0, 0.5], ["Pd", "4i", 0.164, 0, 0.2466], ["Pd", "4i", 0.3357, 0, 0.7529], ["Au", "2d", 0, 0.5, 0.5]], "relaxed_in": "r²SCAN", "starting_structure": "a calculated one from the Alexandria database"}, "ground_state": {"method": "r²SCAN", "program": "dft", "energy_above_hull_meV_per_atom": 75, "magnetic_order": "none"}, "notes_on_the_results": {"notes": ["The parameters are for atoms at rest. Velocities are for the γ ray of 77.3 keV. The splitting has the sign of eQVzz, for the ground level's tabulated quadrupole moment Q of +547 mb (Stone, IAEA, INDC(NDS)-0833, 2021).", "At Au the isomer shift comes out as +5.25 mm/s.", "By Löwdin's projections in the DFT code, Au's d orbitals hold 9.50 electrons, and dxy + dx²−y² − (dxz + dyz)/2 − dz² is +0.03, with z along the axis of Vzz. These counts move charge from anions to cations, so they compare only between sites with like neighbours, and to about 0.03 electron. A positive imbalance makes Vzz more positive, but uneven p orbitals, which aren't counted, often outweigh it.", "The isomer shift is against a source in Pt, from the density at the nucleus by a straight line that is fitted to the measured shifts of 12 sites. It misses those by nearly a fifth of their range, so the shift isn't given as a value."]}, "run_times": {"this_property": ["r²SCAN single point with electric field gradients (12 atoms, 960 k-points): 79 s on 16 vCPUs (Intel Xeon).", "r²SCAN single point with electric field gradients on a coarser k-mesh as a check (12 atoms, 480 k-points): 95 s on 4 vCPUs (Intel Xeon).", "r²SCAN single point (12 atoms, 480 k-points): 29 s on 16 vCPUs (Intel Xeon).", "Together these used 35 vCPU-minutes."]}}